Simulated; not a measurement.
{"film": "amorphous Ga₂O₃", "defect": "one added H", "method": "Plane-wave PAW DFT in VASP 6.6.1, with the potentials In_d, Ga_d_GW, Zn, O and H, at 450 eV, in a periodic amorphous cell of about 72 metal atoms, made self-consistent at the one k-point (¼, ¼, ¼). Each run begins with a rough one in PBEsol, which in a charged cell gives a BRMIX warning, as it starts from neutral atoms. Every run is a single point at a structure that r²SCAN relaxed in our DFT code, in a cell that a learned potential had quenched. A defect's structure is a minimum from a search about one site. It needn't be the lowest there, nor its charge the stable one. The cell has one defect for about 100 O, and a uniform background cancels any charge. Its O are matched to the perfect film's by the least movement, which also names any vacant site, and a distance from the defect is from the nearest of that site and its H. r²SCAN and LAK are meta-GGAs, and HSE06 is a screened hybrid. A quadrupole coupling, as NMR sees it, is C_Q = eQV_zz/h, where V_zz is the largest principal value in size of the electric field gradient at the nucleus, with the atoms at rest and no spin. η is that tensor's asymmetry, from 0 to 1, and near 1 the sign of C_Q means little. Q is 2.85783 for ²H, −25.58 for ¹⁷O, 772 for ¹¹⁵In, 107 for ⁷¹Ga and 122 for ⁶⁷Zn, in mb (Pyykkö, Mol. Phys. 116, 1328, 2018), the last good to 8%. The cores are frozen, so their polarisation is left out. The atoms described are any H, any hydroxyl's O, the nearest metal to any H on metal and, where electrons are trapped, the nearby metal or pair of metals whose spheres gain most s electrons in r²SCAN. Beside an H, those must also match the metals that hold the electrons in our DFT code. If that leaves no O or no metal, the most changed one is added, which is that within 4 Å whose 1s level the defect moves most, up or down. In, Ga and Zn count as bonded to O within 2.65, 2.35 and 2.5 Å, and to H within 2.45, 2.2 and 2.25, and H to O within 1.3.", "film's_making": "The film is modelled by 8 cubic, periodic and stoichiometric cells of 180 atoms, with no surface and no hydrogen of their own. A learned potential cooled each from a melt, at 10 K/ps from 1,900 to 700 K, at no pressure. r²SCAN relaxed the cells to zero pressure, though a cube keeps a shear stress of about 1 GPa, and aged them: it put a vacancy (neutral, and +2) or a proton at each O, or a hydride beside each metal atom, relaxed, undid that and relaxed again, and kept any form that was over 0.04 eV lower with no O–O or metal–metal bond. A wider search can still find lower ones. A sputtered or ALD film isn't made so, and its structure may differ.", "known_errors": "Against PySCF's r²SCAN with all electrons in 11 small molecules, the gradients at In, Ga and Zn were on average 10 to 12% too small with the usual potentials, and 2 to 4% with semicore ones, which free the next s and p shells. With either they were about 4% too small at O, and 3% too large at H. In four cells of amorphous InGaZnO₄, semicore potentials raised In's by 10%, Ga's by 9% and Zn's by 4%. No value here is corrected for that. In five defects' cells with the usual potentials, a cutoff of 600 eV or four k-points moved an element's in r²SCAN by under 1% on average. No larger cell was tried, and no second code has repeated a film.", "lab_check": "Against seven measured couplings of Zn, Ga and O in crystalline oxides and hydroxides, r²SCAN's median miss was 20%, which misses our bar of 15%, LAK's 20% and HSE06's 18%. r²SCAN's were 20 to 26% too small at three Ga, 43% at the one Zn, and up to 17% too large at three O. With semicore potentials, which we tried afterwards, its median miss was 18%. We found none at In or H, or in a film.", "series": "Quadrupole couplings: added H atoms in amorphous Ga₂O₃", "cell": {"name": "cell 5, site 165", "atoms_with_no_defect": "Ga72 O108", "side_Å": 12.87, "film's_density_g/cm³": 5.26}, "charge": "−1", "hydrogen_is": "H on metal", "atoms_within_4_Å_of_the_defect_or_described_below,_by_their_numbers_in_this_cell,_xyz_in_Å": "H 180: 0.00 0.00 0.00; Ga 42: 0.93 0.08 1.32; Ga 59: -1.66 0.51 -0.76; O 93: 0.71 -2.04 1.13; O 177: 1.29 1.92 0.76; O 75: -2.03 -1.32 -0.45; O 111: -1.96 1.23 1.06; O 106: -0.97 -0.33 -2.44; O 123: -0.98 2.14 -1.45; O 165: 1.01 -2.11 -1.65; Ga 20: -0.87 -2.11 -1.74; Ga 6: 0.09 2.95 -0.17; O 113: -0.01 0.37 3.04; O 115: 3.21 0.33 -0.16; O 160: 1.80 1.22 -2.47; O 105: 2.42 -0.41 2.33; Ga 22: 0.46 0.41 -3.35; Ga 4: 1.63 -2.99 -0.15; Ga 39: 2.70 2.04 -0.76; Ga 63: -1.77 0.84 2.87; Ga 67: -3.38 -1.78 0.61; O 121: -3.43 1.31 -1.38", "about_this_form": ["This form came from a search for H on metal, which usually isn't the lowest at this charge: in r²SCAN a hydroxyl beside a metal–metal bond is often lower.", "The film doesn't go back once this defect is undone, so its changes include a lasting rearrangement."], "nuclei": [{"nucleus": "²H of atom 180", "is": "an H on metal", "neighbours_(and_how_many_O_each_metal_has)": "Ga at 1.62 Å (4 O), Ga at 1.90 Å (5 O); nearest O at 2.44 and 2.44 Å", "C_Q_MHz": {"r²SCAN": 0.083, "LAK": 0.086, "HSE06": 0.085}, "η": {"r²SCAN": 0.1, "LAK": 0.1, "HSE06": 0.11}}, {"nucleus": "¹⁷O of atom 177", "is": "the most changed O within 4 Å", "neighbours_(and_how_many_O_each_metal_has)": "Ga at 1.84 Å (4 O), Ga at 1.96 Å (4 O), Ga at 2.08 Å (6 O)", "from_the_defect_Å": 2.44, "in_the_perfect_film": "Ga at 1.81 Å (4 O), Ga at 1.83 Å (4 O), Ga at 2.09 Å (6 O)", "moved_from_there_Å": 0.62, "in_the_perfect_film_in_r²SCAN": {"C_Q_MHz": -5.11, "η": 0.91}, "C_Q_MHz": {"r²SCAN": 4.18, "LAK": 3.9, "HSE06": 4.32}, "η": {"r²SCAN": 0.89, "LAK": 0.9, "HSE06": 0.88}}, {"nucleus": "⁷¹Ga of atom 42", "is": "the nearest metal to an H on metal", "neighbours": "O at 1.86, 1.96, 1.98 and 2.14 Å; H at 1.62 Å; nearest metal Ga at 3.07 Å", "from_the_defect_Å": 1.62, "in_the_perfect_film": "O at 1.81, 1.83, 1.84 and 1.92 Å; nearest metal Ga at 3.10 Å", "moved_from_there_Å": 0.17, "in_the_perfect_film_in_r²SCAN": {"C_Q_MHz": 21.0, "η": 0.93}, "C_Q_MHz": {"r²SCAN": -31.3, "LAK": -31.5, "HSE06": -31.9}, "η": {"r²SCAN": 0.79, "LAK": 0.78, "HSE06": 0.78}}], "other_atoms_within_4_Å": {"columns": "the atom (and its neighbours), its distance from the defect in Å, C_Q in MHz in the perfect film in r²SCAN, the same here in r²SCAN, LAK and HSE06, and η here in r²SCAN", "rows": ["Ga 59 (5 O and 1 H, was 5 O) 1.90 20.7 -20.1 -20.2 -20.8 0.72", "O 93 (Ga3) 2.44 5.64 6.34 6.00 6.48 0.51", "O 75 (Ga3) 2.46 5.30 5.66 5.21 5.90 0.31", "O 111 (Ga3) 2.55 4.86 5.61 5.41 5.72 0.55", "O 106 (Ga4) 2.64 -2.58 1.88 1.79 1.97 0.95", "O 123 (Ga3) 2.76 3.42 3.79 3.54 3.91 0.69", "O 165 (Ga3) 2.86 5.01 5.05 4.77 5.20 0.33", "Ga 20 (5 O) 2.88 13.8 -10.0 -10.0 -10.2 0.84", "Ga 6 (4 O) 2.96 -18.5 -20.5 -20.4 -21.3 0.48", "O 113 (Ga3) 3.06 5.58 5.80 5.44 5.98 0.42", "O 115 (Ga3) 3.23 4.67 4.21 3.99 4.37 0.66", "O 160 (Ga3) 3.29 5.27 5.57 5.22 5.76 0.81", "O 105 (Ga3) 3.38 5.70 6.22 5.87 6.41 0.28", "Ga 22 (4 O) 3.41 -23.5 -27.6 -27.7 -28.8 0.46", "Ga 4 (4 O, was 5 O) 3.41 -12.9 17.0 17.0 17.5 0.48", "Ga 39 (6 O) 3.47 -17.9 -18.5 -18.8 -19.0 0.83", "Ga 63 (4 O) 3.47 17.2 20.1 20.3 20.8 0.70", "Ga 67 (4 O) 3.87 -13.8 -14.4 -14.3 -14.8 0.59", "O 121 (Ga3, was Ga4) 3.92 4.24 3.82 3.59 3.94 0.91"]}, "run_times": ["r²SCAN ground state, with core levels and field gradients, in VASP, 2 runs (180 to 181 atoms): 611 to 764 s each on 16 vCPUs (AMD EPYC).", "LAK ground state, with core levels and field gradients, in VASP (181 atoms): 674 s on 16 vCPUs (Intel Xeon).", "HSE06 ground state, with core levels and field gradients, in VASP (181 atoms): 2,637 s on 16 vCPUs (AMD EPYC)."]}